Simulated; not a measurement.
{"formula": "Ca4BiSbN", "space_group": "I4mm", "property": "optical response and colour of a metal", "method": {"name": "r²SCAN+rVV10", "program": "dft", "known_error": "In our tests on 21 metals, its reflectance near 633 nm missed the measured one by 4 percentage points in the median, but by 19 to 28 in copper, TiN and AuAl₂, and in an earlier test by 38 in VN."}, "notes": ["The spectrum is that of independent particles, without local fields or spin–orbit coupling. The free electrons' damping isn't calculated, but taken as 0.1 eV. The transitions between bands are smeared by 0.1 eV, and their lifetimes, which would smooth peaks and dips, are left out.", "A reflectance is a flat surface's at normal incidence, and the colour is that of its mirror reflection in daylight. They and ε are means over polarisations. The film is free-standing and has that mean ε, and the sunlight is AM1.5G. The sphere is far smaller than the wavelength, and a value for a range is a mean over photon energy. The dip is the lowest clear local minimum from 390 to 750 nm, and its place is only rough.", "The lowest plasmon is taken as the first energy at which ε₁ rises through zero with an ε₂ under 2, or under 5 if that zero is sharp. The strongest peak of energy loss can lie far higher."], "values": {"unscreened_plasma_energy_of_free_electrons_eV": 2.48, "least_unscreened_plasma_energy_over_polarisations_eV": 2.11, "polarisation_of_plasmon_and_onset": "across c", "lowest_plasmon_eV": 1.55, "interband_onset_eV": null, "width_of_clear_window_above_plasmon_eV": 0.0, "reflectance_percent": {"450 nm": 26, "550 nm": 17, "633 nm": 11, "650 nm": 9}, "permittivity_at_633_nm": {"ε1": 3.8, "ε2": 0.28}, "dip_in_reflectance": {"wavelength_nm": 700, "reflectance_percent": 4}, "interband_ε2": {"0.5 eV": 17, "0.75 eV": 9.9, "1 eV": 13, "1.25 eV": 5.0, "1.5 eV": 3.1, "2 eV": 0.19, "3 eV": 3.1, "5 eV": 8.4}, "colour_CIELAB": {"L*": 48, "a*": -4, "b*": -17, "C*": 17}, "sunlight_absorbed_by_an_opaque_piece_percent": 68, "daylight_through_a_10_nm_film_percent": 90, "width_of_hyperbolic_range_eV": 0.0, "absorption_of_a_small_sphere_in_water_um2_per_um3": {"400 to 700 nm": 1.9, "700 to 1350 nm": 18}, "mean_interband_ε2_from_800_to_2500_nm": 9.4}, "structure": {"cell": {"a": 4.78, "c": 16.049}, "sites": [["Ca", "2a", 0, 0, 0], ["Ca", "2a", 0, 0, 0.3137], ["Ca", "4b", 0, 0.5, 0.1546], ["Bi", "2a", 0, 0, 0.7987], ["Sb", "2a", 0, 0, 0.5151], ["N", "2a", 0, 0, 0.157]], "relaxed_in": "r²SCAN+rVV10", "starting_structure": "a calculated one from the Open Quantum Materials Database"}, "ground_state": {"method": "r²SCAN+rVV10", "program": "dft", "energy_above_hull_meV_per_atom": 64, "magnetic_order": "none"}, "notes_on_the_results": {"notes": ["The free electrons' plasma energy is 2.48 eV (2.6 across c and 2.1 along c). The plasmon is given for light polarised across c, where the crystal conducts best. That polarisation's ε₁ first rises through zero at 0.94 eV, but with an ε₂ of 9.9 that is too damped to count as a plasmon. The lowest zero that is sharp, or has little loss, is the plasmon at 1.55 eV. By axis, the lowest plasmons are: 1.55 eV (a zero at 0.94 eV is too damped) across c and 1.72 eV (a zero at 0.78 eV is too damped) along c.", "Up to 8 eV, the mean ε₂ of the transitions between bands has local peaks of 14 at 1.0 eV, 13 at 3.8 eV and 11 at 4.7 eV. For light polarised across c, the ε₂ of the transitions between bands is already over 1 at 0.3 eV, the lowest energy that is looked at, so no onset is given. But it falls under 1 higher up. Counting only energies below 5 eV, it stays there longest from 1.56 eV, and that stretch ends at 2.57 eV. It is over 1 at the plasmon, so no clear window, in which it would stay under 1, opens there.", "At 633 nm, depending on the polarisation, it reflects 12% across c and 8% along c, a contrast of 4 points.", "Between 0.5 and 5 eV, a small sphere of it in water absorbs with its most prominent peak at 1.32 eV, where its cross-section for each volume is 48 μm² per μm³ and ε is −3.1 + 2.2i for the polarisation that absorbs most. The sphere's plasmon needs ε₁ near −3.5 and a small ε₂.", "From 4.99 eV to 6.02 eV, ε₁ is negative for one polarisation and positive for another, and that is the widest of several such stretches. But to count as hyperbolic it has to be larger in size than ε₂ in both, and no such range is 0.05 eV wide. Within that stretch it comes nearest at 5.72 eV, where ε is −2.2 + 5.7i across c and 1.6 + 6.2i along c."]}, "run_times": {"this_property": ["r²SCAN+rVV10 single point with independent-particle optics (7 atoms, 392 k-points, 196-point k-mesh for the optics, 109 bands, k·p interpolation between the k-points): 64 s on 4 vCPUs (AMD EPYC)."]}}